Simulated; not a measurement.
{"defect": "a dangling bond on Ga, backed by two As and one O", "passivant": "H", "place": "0.3 Å into the In₀.₅Ga₀.₅As from interface 2, the lower cation-terminated (001) face of In₀.₅Ga₀.₅As under Al₂O₃", "stack": "Al₂O₃ on cation-terminated In₀.₅Ga₀.₅As(001)", "series": ["one dangling bond's passivants (at H122, a dangling bond on Ga, backed by two As and one O) in a stack of Al₂O₃ on cation-terminated In₀.₅Ga₀.₅As(001), by the passivant", "H on the dangling bonds in a stack of Al₂O₃ on cation-terminated In₀.₅Ga₀.₅As(001)"], "model": "The clean cell has 262 atoms and is 11.8 × 11.7 Å in the plane. It repeats 19 Å of In₀.₅Ga₀.₅As and 13 Å of amorphous Al₂O₃, with no vacuum. The cell is a periodic stack of 19 Å of In₀.₅Ga₀.₅As(001), at its own r²SCAN lattice in the plane, and 13 Å of amorphous Al₂O₃, of about 3.2 g/cm³. The alloy is ordered, with In and Ga in alternate planes that are normal to the interface. The channel's two faces have 19 In–O, 14 Ga–O and 2 Ga–H bonds. The film has just enough oxygen to close every shell. The learned potentials NEP89 and PET-MAD melted the film and cooled it over about 140 ps, with restraints that kept the faces' chosen bonds, the layers and a small dipole, and kept it from crystallising. It was chosen from several such quenches for a clean gap and a weak field in the channel, in r²SCAN. r²SCAN made and undid 12 defects in it, to let it settle, and relaxed its atoms and its period. A real interface has many local structures, and this is only one model. The disorder of so small a cell leaves a built-in field of about 0.5 V/nm in the film, in HSE06, which shifts its levels with depth.", "method": "Plane-wave PAW DFT in our DFT code, with waves that fade out about a cutoff of 510 eV and end at 561, the one k-point (¼, ¼, ¼) and 0.01 eV of Gaussian smearing. The meta-GGA r²SCAN and the screened hybrid HSE06 each relaxed all the atoms, at a fixed lattice. The learned potential PET-MAD, which knows no charge, relaxed 11 starts of the bare defect and 13 with the passivant, and proposed their forms. Rough neutral single points, and then the relaxed states' orbitals, suggested which charges could be stable with the Fermi level between about -1.6 and 2.5 eV on HSE06's scale below. No charge past ±4 was tried, nor past ±2 in a cell that differs from the clean one only by an O atom or an added H. r²SCAN relaxed the likeliest forms, and any that were built by rule, with the charge +1, 0 or −1 when bare and 0 with the passivant. In each charge that the passivated one held, it also relaxed any new form among the lowest two that another learned potential found from those forms and 32 or more distortions. HSE06 relaxed the lowest of them, and further starts. Each charge's lowest state was then solved again with a free spin and a search for lower electronic states. A charge counts only if it stays at the defect, and its periodic images are removed by this study's own solution of Komsa and Pasquarello's model for layered dielectrics. The single points are only of the charges that HSE06 holds. So small a cell can't show a shallow level. A layer's band edges are calculated apart, in the same functional on a k-mesh, and lined up by the potential at its inner atoms. They are the bulk material's, and lack a thin layer's confinement, though a monolayer's are those of the lone sheet. A crystal's have r²SCAN's shift from spin–orbit coupling, which nothing else has, and a glass's lie in the tails of its bands. No energy has vibrations or temperature.", "known_errors": "Against 10 measured activation energies of H₂'s reaction with dangling bonds and of the H's loss, with zero-point terms, HSE06 was 0.35 eV off on average (16% of their size). That missed our marks, but beat predicting no change between like cases. The others' mean misses were: HISS 0.36 eV (17%), r²SCAN 0.39 eV (18%). At the Si and Ge of a channel, its barriers counted from H₂ in the gas were on average 0.33 eV too low (21%), and its energies to free an H atom 0.48 eV too high (18%). Some of the measured barriers count from H₂ dissolved in the oxide, which could move that first error by 0.1 eV (6%) either way. Those are all in Si, SiGe, SiC or SiO₂, and no other material's, passivant's or step's energy was checked. r²SCAN's anharmonic X–H stretches were on average 2.6% from 12 measured ones, some of them on free surfaces. That failed our check, as it did no better between like cases than predicting no change. Against 10 measured levels of dangling bonds at Si and SiC under SiO₂, HSE06 was 0.58 eV off on average (28% of the gap). That failed our check, as it did no better between like cases than predicting no change. On Si its +1/0 levels were on average 0.31 eV too low (28%), and its 0/−1 levels 0.13 eV too high (12%). On SiC those of a C adatom over a second-layer C, which may not be the measured centre, were 2.01 eV too high (62%). Against 46 measured levels of main-group defects in bulk crystals, placed in the middle of such stacks' channels, HSE06 gave a value for 43, and was 0.13 eV off on average (7% of the gap). That missed our marks, but beat predicting no change between like cases. Against 24 measured levels of transition metals placed likewise, HSE06 was 0.18 eV off on average (13% of the gap). That passed our check. Against 9 measured levels in insulators, which are less surely assigned, HSE06 gave a value for 7, and was 0.54 eV off on average (8% of the insulator's calculated gap), mostly too low. That missed our marks, but beat predicting no change between like cases. Against 36 measured valence offsets at insulators, HSE06 was 0.73 eV off on average (36% of their size), mostly too low. That missed our marks, but beat predicting no change between like cases. HSE06's isotropic hyperfine couplings were a median of 22% from 9 measured ones. That missed our marks, but beat predicting no change between like cases. This stack's HSE06 barrier for holes from In₀.₅Ga₀.₅As into amorphous Al₂O₃, as a mean over its interfaces, is 0.50 eV (19%) under one laboratory's measurement. This stack's HSE06 barrier for electrons from the valence edge of In₀.₅Ga₀.₅As into amorphous Al₂O₃, as a mean over its interfaces, is 0.08 eV (2%) under the median of 2 laboratories' measurements. A 4×4 k-mesh moved r²SCAN's formation energies of seven defects by up to 0.03 eV (about 1%) in a stack on Si that is 12 Å wide, and a Si vacancy's by 0.18 eV (about 5%) in one of 11 Å. The search for forms had one round unless the method says two, and it can miss a lower one, above all in a glass. After one round, a harder search put some charge over 0.1 eV lower in r²SCAN in 18 of 70 random defects, by 0.55 eV on average (19% of those formation energies) and up to 1.3. After two, a third round did so in 8 of 50 others, by 0.47 eV on average (23% of those formation energies) and up to 1.0. A state with fewer than two unpaired electrons had our DFT code's light search for lower electronic states, and its standard one lowered none of 180 such states. In 139 defects, VASP's r²SCAN levels on the same structures differed by 0.02 eV on average (0.8% of the first layer's HSE06 gap). In 73 cases drawn at random, a wider search from another seed found a passivated form over 0.1 eV lower in r²SCAN for 21, by up to 3.44 eV (74% of its binding energy). In 69 cases, VASP's r²SCAN binding energy on the same structures differed by 0.03 eV on average (0.5%).", "notes": ["The passivated site is the clean stack's own, which was built round this H.", "In each charge the search preferred forms in which the passivant stays as a cap on that atom. One with other bonds can be lower.", "The lone interstitial: In HSE06's charge +1 it brings the new bond As58–H263.", "Bare: In charge −1 it lies 0.8 Å into the amorphous Al₂O₃ from interface 2, the lower cation-terminated (001) face of In₀.₅Ga₀.₅As under Al₂O₃.", "Bare: At a level outside the gap of In₀.₅Ga₀.₅As, one of the two charges would in time give its carrier to those bands. It stays at the defect here, since this thin cell's gap is wider or its own atoms hold it.", "With the passivant: No other charge was run, as no form had an orbital at the defect that could take one in that range. This cell can't show a shallow level.", "With the passivant: The defect may have further levels in its own layer's wider gap, since a charge whose orbital lies in the bands of In₀.₅Ga₀.₅As can't be kept on it here."], "conventions": "Edges, levels and orbitals count from each functional's own valence edge of In₀.₅Ga₀.₅As, where that layer comes nearest to the bare defect, though a lone interstitial inside that layer counts from the edge at its own place. A built-in field makes that edge vary with depth, which moves any energy that changes the charge. A binding energy is what it takes to remove the passivant, and a reaction energy is negative where passivation gives energy off. An energy at an edge or at mid-gap has the Fermi level there in In₀.₅Ga₀.₅As, and each defect in its lowest held charge. Atoms keep their numbers in the clean stack, added ones follow those, and z runs across the layers. Each near atom is at its periodic image nearest the defect, so a bond may cross the cell's edge. An IAO charge is an atom's charge in our DFT code's intrinsic atomic orbitals.", "band_edges_eV": {"HSE06": {"In₀.₅Ga₀.₅As": {"valence": 0.0, "conduction": 0.52}, "amorphous Al₂O₃": {"valence": -1.93, "conduction": 3.51}}, "HISS": {"In₀.₅Ga₀.₅As": {"valence": 0.0, "conduction": 0.84}, "amorphous Al₂O₃": {"valence": -2.41, "conduction": 4.09}}, "TASK": {"In₀.₅Ga₀.₅As": {"valence": 0.0, "conduction": 0.83}, "amorphous Al₂O₃": {"valence": -1.45, "conduction": 4.66}}, "r²SCAN": {"In₀.₅Ga₀.₅As": {"valence": 0.0, "conduction": 0.19}, "amorphous Al₂O₃": {"valence": -1.32, "conduction": 3.05}}, "G₀W₀ from HSE06, in the bulk crystal, on HSE06's scale, with no like correction to the defect's levels": {"known_error": "G₀W₀'s edges aren't shown to be better than the hybrids'. It has no vertex terms or vibrations, its gap of Si is 1.41 eV, or 26% over the 1.12 measured at room temperature, and a start from r²SCAN made seven crystals' gaps 6 to 15% narrower.", "In₀.₅Ga₀.₅As": {"valence": -0.53, "conduction": 0.14}}}, "binding_energy_eV": {"against a free H atom": {"with both in charge 0": {"HSE06": 2.99, "HISS": 3.14, "r²SCAN": 3.02}, "at the valence edge": {"HSE06": 1.82, "HISS": 1.75, "r²SCAN": 2.15}, "at mid-gap": {"HSE06": 2.08, "HISS": 2.17, "r²SCAN": 2.25}, "at the conduction edge": {"HSE06": 2.34, "HISS": 2.59, "r²SCAN": 2.35}}, "against interstitial H, as found at one place 7.3 Å into the In₀.₅Ga₀.₅As": {"at the valence edge, where HSE06 gives that the charge +1": {"HSE06": 0.21, "r²SCAN": 0.66}, "at mid-gap, where HSE06 gives that the charge +1": {"HSE06": 0.73, "r²SCAN": 0.85}, "at the conduction edge, where HSE06 gives that the charge +1": {"HSE06": 1.25, "r²SCAN": 1.04}}}, "reaction_energy_at_mid-gap_eV": {"exchanging atoms with H₂ molecules": {"HSE06": 0.19, "HISS": 0.09, "r²SCAN": 0.08}}, "effect on the gap of In₀.₅Ga₀.₅As": {"bare, it has the charge +1 across the gap, as a fixed charge or an ionised donor; with the passivant, it is neutral across the gap": ["HSE06", "HISS", "r²SCAN"]}, "lowest_held_charges_as_the_Fermi_level_rises_through_that_gap": {"bare": {"HSE06": ["+1"], "HISS": ["+1"], "TASK": ["+1"], "r²SCAN": ["+1"]}, "passivated": {"HSE06": ["0"], "HISS": ["0"], "r²SCAN": ["0"]}}, "charge_transition_levels_eV": {"bare": {"+1/0, which are never the lowest together in HSE06": {"HSE06": 1.17, "HISS": 1.4, "TASK": 1.05, "r²SCAN": 0.87}, "+1/−1": {"HSE06": 1.04, "HISS": 1.29, "TASK": 1.03, "r²SCAN": 0.78}, "0/−1, which are never the lowest together in HSE06": {"HSE06": 0.91, "HISS": 1.18, "TASK": 1.01, "r²SCAN": 0.69}}, "passivated": "No deep level was found."}, "agreement_of_the_functionals": {"spread_of_the_binding_energy_at_mid-gap": "0.17 eV, or 8% of HSE06's binding energy", "all_give_the_reaction_with_the_elements_one_sign": true, "all_give_one_effect_on_the_gap": true}, "bare_at_mid-gap_in_HSE06": [{"charge": "+1", "net_spin_moment_mu_B": 0, "atoms": [{"atom": "Ga2", "bonds_angstrom": {"O118": 1.803, "As9": 2.421, "As10": 2.498}, "bond_angles_degrees": [106.8, 119.2, 129.4], "iao_charge": 0.62, "iao_charge_in_the_clean_stack": 0.48}], "largest_move_of_a_host_atom_angstrom": {"within 5 Å": 0.54, "beyond": 0.13}, "included_correction_for_periodic_images_eV": 0.05}], "passivated_in_HSE06": [{"charge": "0", "net_spin_moment_mu_B": 0, "atoms": [{"atom": "Ga2", "bonds_angstrom": {"H122": 1.566, "O118": 1.857, "As9": 2.485, "As10": 2.585}, "bond_angles_degrees": [95.1, 97.5, 107.8, 112.9, 120.7, 123.1], "iao_charge": 0.48, "iao_charge_in_the_clean_stack": 0.48}, {"atom": "H122", "bonds_angstrom": {"Ga2": 1.566}, "iao_charge": -0.14, "iao_charge_in_the_clean_stack": -0.14}], "distances_across_the_defect_angstrom": {"Ga2–H122": 1.57}, "largest_move_of_a_host_atom_angstrom": {"within 5 Å": 0.0, "beyond": 0.0}, "included_correction_for_periodic_images_eV": 0.0, "near_atoms_angstrom": {"Ga2": [-0.52, 0.32, 0.49], "H122": [0.52, -0.32, -0.49], "O118": [-2.12, 1.07, -0.1], "O121": [-1.88, -1.44, -1.26], "As10": [1.21, 1.75, 1.77], "As9": [-1.5, -1.31, 2.08], "Al258": [-0.52, -1.6, -2.42], "O249": [-0.5, 0.25, -2.97], "Al197": [-2.96, -0.03, -1.15], "O262": [1.31, -1.45, -2.7], "Al142": [1.25, 0.11, -3.44], "O153": [2.65, 1.07, -2.69], "In1": [-2.69, -2.88, 0.32], "O236": [0.12, -3.4, -2.03], "In5": [2.95, -2.93, 0.71], "O125": [2.92, -3.27, -1.33], "In17": [-3.13, 0.24, 3.37], "Al190": [1.82, -3.18, -2.82], "Ga20": [-0.08, 3.1, 3.43]}}], "hydrogen's_vibrations_in_r²SCAN": {"charge": "0", "stretches_with_only_that_bond's_atoms_moving_per_cm": [{"bond": "Ga2–H122", "length_angstrom": 1.563, "with_H": {"harmonic": 1885, "anharmonic_fundamental": 1822}, "with_D": {"harmonic": 1343, "anharmonic_fundamental": 1311}}], "harmonic_modes_of_its_H_with_all_other_atoms_held_per_cm": [531, 714, 1874], "their_zero_point_energy_eV": {"H": 0.193, "D": 0.137}}, "run_times": ["r²SCAN relaxation in our DFT code, 43 runs (261 to 263 atoms): 111 to 1,150 s each on 16 vCPUs (AMD EPYC, Intel Xeon, Intel Xeon 6975P-C).", "search of the defect's forms with the learned potential PET-MAD, 4 runs (261 to 263 atoms): 159 to 314 s each on 16 vCPUs (AMD EPYC, Intel Xeon).", "r²SCAN single point with a search for lower states in our DFT code, 8 runs (261 to 263 atoms): 112 to 599 s each on 32 vCPUs (AMD EPYC, AMD EPYC 9755, Intel Xeon).", "r²SCAN rough single points on the proposed forms in our DFT code, 7 runs (261 to 263 atoms): 107 to 371 s each on 16 vCPUs (AMD EPYC, Intel Xeon).", "HSE06 relaxation in our DFT code, 7 runs (262 to 263 atoms): 295 to 912 s each on 32 vCPUs (AMD EPYC, AMD EPYC 9755, Intel Xeon).", "HSE06 single point with a search for lower states in our DFT code, 4 runs (261 to 262 atoms): 53 to 74 s each on one H200.", "HSE06 relaxation in our DFT code, 4 runs (261 atoms): 25 to 47 s each on one H200.", "HISS single point with a search for lower states in our DFT code, 3 runs (261 atoms): 65 to 90 s each on one H200.", "HISS single point with a search for lower states in our DFT code, 2 runs (262 atoms): 69 to 74 s each on one H100.", "TASK single point with a search for lower states in our DFT code, 4 runs (261 to 262 atoms): 115 to 219 s each on 32 vCPUs (AMD EPYC).", "relaxations with a learned potential, and not DFT, 7 runs (262 to 263 atoms): 4 to 12 s each on one shared H100.", "HSE06 single point with a search for lower states in our DFT code, 4 runs (262 to 263 atoms): 969 to 1,308 s each on 60 vCPUs (AMD EPYC, Intel Xeon).", "r²SCAN displacements of hydrogen in our DFT code (262 atoms): 815 s on 16 vCPUs (Intel Xeon)."]}